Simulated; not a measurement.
{"formula": "BaGaSnH", "space_group": "P3m1", "property": "point defect", "of": {"defect": "Ba vacancy"}, "method": {"name": "r²SCAN supercell at one k-point, searched from several starting structures in PBEsol, corrected for its size, and set against HSE06's band edges", "program": "VASP 6.6.1, with our DFT code for the band edges and the permittivity, and pydefect 0.10.1 for the correction"}, "notes": ["Charges from +2 to −2 were calculated, in a supercell of 48 atoms whose images lie 10.6 Å apart. There, at one mean-value k-point, away from Γ, VASP relaxed 28 defect structures with PBEsol, and then, with r²SCAN, the best at each charge that the defect held. A relaxation stops, often at its first step in the second functional, once it is predicted to gain under 4 meV more in the first or 8 meV in the second, and that gain is counted. One that runs out of steps may have up to 50 meV left. The size correction (after Kumagai and Oba) uses a static permittivity of 16 to 22 by axis. Across a direct gap of only 0.55 eV that permittivity may be too large, and so the correction too small.", "At a charge of 0 or above, the vacancy's holes can bond the anions around it in many ways. So further starting structures brought those anions together, or moved one towards the empty site. The most promising new structures, if any, were also relaxed in r²SCAN, and count where it finds them clearly lower. A still lower one isn't ruled out.", "The remaining notes are on the crystal's structure and ground state.", "With spin–orbit coupling a gap in r²SCAN is usually too narrow, so it needn't be nearer the real one than the gap without."], "caution": "Some of these results are doubtful; see the notes after them.", "values": {"host_band_gap_eV": 0.82, "stable_charges": [0, -2], "transition_levels": [{"charges": "0/-2", "above_valence_band_eV": 0.13, "below_conduction_band_eV": 0.69}], "formation_energy_with_fermi_level_at_valence_band_top_eV": {"+2": 3.74, "+1": 3.29, "0": 2.82, "-2": 3.08}, "formation_energy_with_fermi_level_in_mid_gap_eV": 2.26, "growth_for_these_energies": {"chemical_potentials_from_elements_at_0_K_eV": {"Ba": -1.36}, "in_equilibrium_with": ["solid BaSn₂ from the Materials Project", "solid BaGa₄ from the Materials Project", "solid BaGaSn (structure by analogy)"]}, "opposite_growth": {"chemical_potentials_from_elements_at_0_K_eV": {"Ba": -1.23}, "in_equilibrium_with": ["solid BaGa₄ from the Materials Project", "solid BaGaSn (structure by analogy)", "solid BaSn from the Materials Project"], "adds_to_formation_energy_eV": 0.12}}, "structure": {"cell": {"a": 4.561, "c": 5.387}, "sites": [["Ba", "1a", 0, 0, 0], ["Ga", "1b", "1/3", "2/3", 0.4172], ["Sn", "1c", "2/3", "1/3", 0.5419], ["H", "1b", "1/3", "2/3", 0.0985]], "relaxed_in": "r²SCAN", "starting_structure": "a calculated one from the Materials Project"}, "ground_state": {"method": "r²SCAN", "program": "our DFT code", "energy_above_hull_meV_per_atom": 0, "magnetic_order": "none"}, "notes_on_the_results": {"notes": ["Aligned by the mean electrostatic potential, HSE06's valence-band top lies 0.12 eV below r²SCAN's, and its conduction-band bottom 0.20 eV above r²SCAN's, whose gap is 0.50 eV with the supercell's settings. These values leave out spin–orbit coupling, which narrows the ground state's gap by 0.13 eV. Unless it is said below, a deep level stays put while those edges move, so its depth changes by that edge's shift.", "The level (0/−2) takes more than one electron at once (negative U), and there the charge −1 lies 0.10 eV higher by a hydrogen-like estimate. No positive state was found to be stable in the gap (though the crossing (+1/0) lies only 0.47 eV inside the valence band).", "At a charge of −2, its 3 nearest H (at first 2.69 Å away) move by under 0.05 Å on average. At a charge of 0, one H atom nearby moves 2.4 Å, into the empty site, and then has 1 H at 0.76 Å, while one other H atom moves 2.4 Å towards the site.", "By these energies the crystal can't form from H₂ at 1000 K and 1 bar (−0.71 eV for H), so the growth that needs the least of that gas is taken, whether or not it is the best.", "At a charge of +2 and +1, where it isn't stable, the last carriers may be the band's own, which only so small a cell holds near the defect. Only the nearest neighbours are listed, so longer bonds may be left out.", "The remaining notes are on the crystal's structure and ground state.", "At its size, the gap in r²SCAN is typically 20 to 40% too narrow, by our tests, and can be under half the real one."], "on_the_method": {"known_error": "This sort of defect wasn't checked systematically, but donors' levels deeper than 0.1 eV were 0.4 eV from measured ones on average, and anion vacancies' 0.6 eV; formation energies were 0.5 eV off for Schottky and Frenkel pairs, nearly all in halides, and a like calculation of neutral oxygen vacancies was 0.8 eV off."}}, "run_times": {"this_property": ["Our DFT code, r²SCAN single point (4 atoms, 5×5×5 k-mesh): 6 s on 4 vCPUs (Intel Xeon).", "Our DFT code, HSE06 single point (4 atoms, 144 k-points): 18 s on 16 vCPUs (Intel Xeon).", "Our DFT code, r²SCAN single point with band energies (4 atoms, 243 k-points, bands at 4 k-points): 8 s on 4 vCPUs (Intel Xeon).", "Our DFT code, r²SCAN DFPT Γ-point phonons, permittivity and Born charges with their ground state (4 atoms, 448 k-points, 1,183-point k-mesh for the density and further k-points of its own for the field's response): 34 s on 16 vCPUs (AMD EPYC).", "pydefect, finite-size charge corrections, 30 runs: 2 to 3 s each on 4 vCPUs, summing to 64 s.", "Its runs, timed or not, include those on the perfect crystal, and any on an element, but not those behind its hull of competing phases."]}}